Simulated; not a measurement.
{"material": "amorphous SiO₂/largely crystalline HfO₂ with an oxide layer of 75% Mg and 25% Li", "family": "dipole layers between amorphous silica and largely crystalline hafnia", "design": {"dopant": "Mg", "codopant": "Li", "share": 25}, "added_cations_1e14_per_cm2": {"Li": 1.81, "Mg": 5.44}, "method": "Learned potentials made this structure. NEP89 quenched the two films, and PET-MAD relaxed them, and then, with every mass set to 25 u, melted the middle of the stack at 5000 K, held it at 3200 K for 4.5 ps, cooled it to 1400 K in 9 ps and then to 100 K, and relaxed it. r²SCAN at 500 eV (PAW, Γ point, dipole correction) then relaxed it for up to 12 steps, towards 0.12 eV/Å. Atoms tagged 0 stayed where the potentials put them, and those tagged 2 moved as one body. The undoped stacks' and crystalline oxides' values were calculated beforehand in the DFT code, with the same PAW files. A threshold shift is the vacuum step of a blank, which is the same stack with a layer of HfO₂, less this stack's.", "check_against_measurements": "This method missed its check: for six elements, differences between mean shifts were 0.32 V off, where 0.25 was allowed and predicting no change gives 0.44. That supports a large change's direction, and not its size. The other quantities are unchecked. No measured shift was compared for Li.", "limits": "There is no silicon channel, gate metal or fixed charge, and the layer was put at the interface by hand. The potentials have no explicit long-range electrostatics. PET-MAD's energies favour large dipoles more than r²SCAN's do, so it probably exaggerates differences between layers. The slab's free faces can set its gap. The melt's height is fixed by an assumed volume for each oxide, which the added thickness mostly repeats.", "note": "This is one small glass. Its step scatters from glass to glass by 0.6 to 1.2 V, depending on the layer, so only the mean of many is a prediction. A state's shares are as the DFT code divides it among the atoms, and another division would give other shares.", "zero_of_the_shifts": "The blank only adds HfO₂ to HfO₂, which should shift nothing, yet its vacuum step lies 0.26 ± 0.05 V from that of the stack with no layer, for an unknown cause. So the zero of these shifts is unsure by about that much, and those from the blank were mostly more negative than the measured ones.", "threshold_shift_of_all_cells_V": {"mean": -0.521, "standard_error": 0.086, "cells": 126, "mean_from_the_stack_with_no_layer": -0.262}, "r2SCAN": {"vacuum_step_hafnia_less_silica_eV": 0.657, "slab_gap_eV": 3.315, "highest_filled_state_shares": {"O": 0.95, "Si": 0.0, "Hf": 0.04, "Mg": 0.0, "Li": 0.0}, "lowest_empty_state_shares": {"O": 0.66, "Si": 0.24, "Hf": 0.02, "Mg": 0.06, "Li": 0.02}, "threshold_shift_V": -1.608, "largest_force_left_eV_per_angstrom": 0.078, "dopants": {"Li": {"effective_coordination_number": 2.48, "oxygen_bond_angstrom": 1.869, "share_of_its_oxygens_on_Si": 0.4, "share_of_its_oxygens_on_Hf": 0.6}, "Mg": {"effective_coordination_number": 4.44, "oxygen_bond_angstrom": 2.028, "share_of_its_oxygens_on_Si": 0.68, "share_of_its_oxygens_on_Hf": 0.45}}, "Si_O_Si_bridges": 40, "oxygens_on_one_Si": 15, "O_O_bonds": 0}, "structure_from_the_learned_potentials": {"cell_angstrom": [10.5, 10.5, 28.0], "elements": "O O O O Si O O Si O O O Si O O Si O O Si O O O O O O O O O O Si O Si O Si O O Si O Si O O O O Si O Si O O Si O O Si Si Si O O Si O O O O O Si Si O Si Si O Si Si Si O O O O O O O O O O Hf Hf Hf Hf Hf O Hf O O Hf Hf O O O O O O O O Hf O O O Hf Hf O Hf O O Hf Hf O Hf O O Hf O O O O O O Hf O O Hf Hf Hf O O Hf Hf Hf O Hf O O O O O O O O O Mg O Mg O Mg O O O O O Mg Li Li Mg Mg", "tags": "010000101011000010001100101101100111011101101010101010001111111000110110212121212221211122121222221122121221111222212111122112112111222211111221111111111111111", "positions_angstrom": [[1.927, 1.31, 7.769], [10.25, 7.678, 10.042], [3.949, 4.829, 5.998], [0.362, 1.265, 5.648], [1.901, 1.433, 6.136], [4.692, 8.739, 5.513], [7.602, 5.417, 13.057], [2.369, 4.428, 6.127], [2.532, 6.054, 14.031], [0.579, 6.617, 7.571], [3.836, 8.514, 12.513], [4.552, 3.65, 14.742], [9.398, 4.539, 7.348], [5.057, 4.369, 8.198], [8.849, 8.543, 6.193], [2.846, 0.21, 5.621], [2.669, 8.791, 14.903], [0.757, 1.27, 8.885], [10.086, 7.746, 5.472], [2.122, 8.178, 5.992], [8.589, 2.599, 13.744], [5.718, 6.931, 12.01], [7.41, 8.107, 5.56], [7.438, 3.297, 8.574], [5.396, 2.749, 10.21], [5.612, 6.641, 6.807], [4.835, 8.154, 9.92], [3.77, 0.376, 13.826], [5.364, 5.053, 6.767], [10.339, 6.472, 12.7], [2.201, 4.621, 13.295], [6.166, 9.104, 7.632], [8.04, 3.655, 7.097], [1.786, 4.383, 11.67], [0.13, 4.995, 9.682], [9.188, 8.568, 9.241], [9.86, 1.13, 8.081], [9.019, 2.091, 12.296], [1.767, 9.911, 12.488], [9.682, 3.49, 11.605], [2.357, 2.89, 5.574], [8.362, 9.727, 9.8], [7.03, 6.06, 11.697], [6.804, 4.389, 6.286], [0.569, 3.855, 10.763], [1.598, 4.3, 7.583], [6.079, 9.64, 11.778], [5.981, 8.136, 6.324], [10.327, 1.114, 12.279], [1.528, 5.65, 5.373], [4.715, 0.767, 15.077], [9.491, 1.085, 6.493], [6.144, 3.897, 9.42], [8.904, 10.156, 6.042], [3.611, 9.394, 7.819], [0.962, 7.053, 6.054], [5.682, 4.767, 14.959], [0.76, 0.019, 10.017], [8.155, 7.258, 11.308], [0.944, 2.558, 9.843], [6.739, 5.089, 10.407], [0.489, 10.305, 11.65], [5.118, 8.366, 11.543], [8.875, 8.168, 7.767], [4.966, 9.235, 8.71], [0.256, 5.11, 8.086], [3.61, 3.77, 13.422], [9.767, 7.464, 11.644], [3.306, 9.262, 6.22], [2.98, 9.488, 13.487], [5.081, 0.199, 9.369], [8.444, 2.309, 6.273], [2.509, 6.567, 22.565], [2.477, 7.996, 18.634], [2.504, 1.318, 22.568], [7.881, 10.46, 16.976], [6.006, 9.008, 22.624], [9.232, 5.353, 15.225], [4.254, 1.358, 20.614], [5.964, 0.201, 18.94], [9.507, 5.196, 21.094], [4.257, 2.611, 22.198], [0.758, 7.86, 22.196], [9.457, 4.111, 17.148], [7.755, 7.86, 22.195], [7.826, 1.272, 11.605], [0.775, 6.834, 18.485], [0.726, 3.082, 17.0], [7.756, 1.36, 20.613], [0.757, 2.61, 22.196], [0.757, 1.632, 18.462], [2.507, 9.008, 22.627], [3.944, 0.657, 16.52], [0.758, 4.082, 20.808], [0.753, 1.359, 20.612], [2.507, 3.759, 22.625], [9.505, 6.564, 22.566], [7.754, 6.61, 20.611], [4.303, 8.543, 16.968], [2.414, 9.408, 17.121], [6.005, 6.567, 22.566], [9.507, 3.756, 22.619], [0.712, 8.192, 16.839], [2.509, 10.446, 21.099], [9.585, 9.368, 17.413], [6.006, 1.318, 22.568], [6.006, 5.196, 21.095], [9.538, 0.171, 18.974], [9.525, 5.388, 18.839], [7.75, 6.691, 18.513], [4.352, 1.44, 18.496], [7.756, 9.333, 20.808], [6.007, 10.447, 21.098], [9.507, 9.004, 22.619], [6.007, 3.758, 22.622], [7.709, 1.528, 18.386], [4.254, 6.608, 20.609], [8.115, 7.854, 16.606], [6.203, 7.988, 18.42], [2.567, 0.141, 18.846], [3.832, 5.901, 16.89], [4.256, 4.081, 20.808], [4.256, 7.858, 22.196], [9.853, 9.11, 12.051], [2.672, 2.698, 18.582], [7.757, 2.611, 22.196], [6.344, 8.962, 16.604], [7.259, 5.977, 15.171], [4.257, 9.331, 20.809], [2.434, 5.453, 19.011], [2.424, 4.288, 17.313], [4.323, 6.976, 18.489], [9.508, 10.446, 21.096], [0.76, 9.332, 20.809], [2.507, 5.196, 21.095], [7.756, 4.083, 20.807], [5.928, 2.609, 18.2], [8.128, 2.65, 16.627], [5.922, 5.576, 19.03], [9.506, 7.94, 18.813], [0.838, 5.57, 16.873], [9.507, 1.314, 22.568], [0.756, 6.607, 20.611], [9.44, 2.681, 18.73], [9.458, 4.519, 13.453], [3.627, 3.405, 16.015], [6.02, 1.011, 10.83], [5.406, 2.226, 14.666], [3.917, 7.05, 15.198], [6.116, 10.466, 15.147], [5.965, 7.533, 15.168], [0.697, 0.202, 16.997], [0.851, 4.189, 14.052], [7.522, 5.278, 17.06], [7.962, 9.784, 11.663], [5.969, 4.34, 17.623], [4.229, 1.79, 9.008], [7.396, 1.777, 15.094], [0.643, 6.07, 14.926]]}, "structure_after_r2SCAN": {"cell_angstrom": [10.5, 10.5, 28.0], "elements": "O O O O Si O O Si O O O Si O O Si O O Si O O O O O O O O O O Si O Si O Si O O Si O Si O O O O Si O Si O O Si O O Si Si Si O O Si O O O O O Si Si O Si Si O Si Si Si O O O O O O O O O O Hf Hf Hf Hf Hf O Hf O O Hf Hf O O O O O O O O Hf O O O Hf Hf O Hf O O Hf Hf O Hf O O Hf O O O O O O Hf O O Hf Hf Hf O O Hf Hf Hf O Hf O O O O O O O O O Mg O Mg O Mg O O O O O Mg Li Li Mg Mg", "tags": "010000101011000010001100101101100111011101101010101010001111111000110110212121212221211122121222221122121221111222212111122112112111222211111221111111111111111", "positions_angstrom": [[1.927, 1.31, 7.769], [10.338, 7.759, 9.996], [3.949, 4.829, 5.998], [0.362, 1.265, 5.648], [1.901, 1.433, 6.136], [4.692, 8.739, 5.513], [7.692, 5.426, 12.885], [2.369, 4.428, 6.127], [2.515, 6.116, 13.825], [0.579, 6.617, 7.571], [3.834, 8.468, 12.383], [4.583, 3.678, 14.531], [9.398, 4.539, 7.348], [5.057, 4.369, 8.198], [8.849, 8.543, 6.193], [2.846, 0.21, 5.621], [2.616, 8.839, 14.688], [0.757, 1.27, 8.885], [10.086, 7.746, 5.472], [2.122, 8.178, 5.992], [8.605, 2.577, 13.67], [5.794, 6.933, 11.941], [7.41, 8.107, 5.56], [7.438, 3.297, 8.574], [5.378, 2.747, 10.203], [5.612, 6.641, 6.807], [4.862, 8.11, 9.864], [3.732, 0.417, 13.501], [5.364, 5.053, 6.767], [10.348, 6.528, 12.657], [2.2, 4.664, 13.157], [6.166, 9.104, 7.632], [8.04, 3.655, 7.097], [1.784, 4.432, 11.54], [0.074, 5.018, 9.663], [9.124, 8.522, 9.266], [9.86, 1.13, 8.081], [9.015, 2.092, 12.22], [1.748, 9.837, 12.29], [9.668, 3.481, 11.527], [2.357, 2.89, 5.574], [8.343, 9.739, 9.769], [7.08, 6.06, 11.56], [6.804, 4.389, 6.286], [0.55, 3.865, 10.708], [1.598, 4.3, 7.583], [6.09, 9.622, 11.714], [5.981, 8.136, 6.324], [10.316, 1.11, 12.192], [1.528, 5.65, 5.373], [4.668, 0.801, 14.771], [9.491, 1.085, 6.493], [6.131, 3.878, 9.398], [8.904, 10.156, 6.042], [3.611, 9.394, 7.819], [0.962, 7.053, 6.054], [5.691, 4.813, 14.68], [0.757, 0.015, 9.954], [8.222, 7.217, 11.069], [0.947, 2.577, 9.798], [6.733, 5.102, 10.3], [0.446, 10.294, 11.56], [5.15, 8.339, 11.478], [8.875, 8.168, 7.767], [4.966, 9.235, 8.71], [0.256, 5.11, 8.086], [3.596, 3.805, 13.246], [9.803, 7.483, 11.565], [3.306, 9.262, 6.22], [2.967, 9.496, 13.282], [5.052, 0.195, 9.379], [8.444, 2.309, 6.273], [2.411, 6.563, 22.234], [2.368, 8.006, 18.31], [2.407, 1.313, 22.237], [7.817, 10.529, 16.581], [5.908, 9.003, 22.293], [9.213, 5.397, 15.052], [4.156, 1.353, 20.283], [5.88, 0.189, 18.565], [9.409, 5.192, 20.763], [4.159, 2.606, 21.867], [0.66, 7.855, 21.865], [9.396, 4.116, 16.897], [7.658, 7.856, 21.865], [7.808, 1.296, 11.531], [0.687, 6.843, 18.176], [0.651, 3.074, 16.696], [7.658, 1.356, 20.282], [0.659, 2.605, 21.866], [0.681, 1.625, 18.145], [2.409, 9.003, 22.297], [3.883, 0.68, 16.193], [0.66, 4.077, 20.477], [0.655, 1.354, 20.281], [2.409, 3.754, 22.295], [9.408, 6.56, 22.235], [7.656, 6.605, 20.28], [4.227, 8.568, 16.694], [2.32, 9.408, 16.822], [5.907, 6.562, 22.235], [9.409, 3.751, 22.288], [0.608, 8.174, 16.47], [2.411, 10.442, 20.768], [9.496, 9.375, 17.07], [5.908, 1.313, 22.237], [5.909, 5.192, 20.764], [9.428, 0.171, 18.631], [9.442, 5.408, 18.536], [7.662, 6.704, 18.222], [4.273, 1.469, 18.179], [7.658, 9.328, 20.477], [5.909, 10.442, 20.767], [9.409, 9.0, 22.288], [5.909, 3.754, 22.292], [7.63, 1.548, 18.101], [4.157, 6.603, 20.278], [8.029, 7.879, 16.257], [6.141, 8.005, 18.12], [2.471, 0.158, 18.514], [3.761, 5.919, 16.597], [4.158, 4.076, 20.478], [4.158, 7.854, 21.865], [9.802, 9.121, 12.009], [2.582, 2.703, 18.285], [7.659, 2.606, 21.866], [6.249, 9.002, 16.332], [7.251, 6.054, 14.96], [4.159, 9.326, 20.478], [2.354, 5.459, 18.691], [2.357, 4.286, 17.024], [4.246, 6.989, 18.189], [9.41, 10.441, 20.765], [0.663, 9.328, 20.478], [2.409, 5.191, 20.765], [7.658, 4.078, 20.476], [5.848, 2.638, 17.961], [8.019, 2.702, 16.394], [5.822, 5.592, 18.704], [9.415, 7.958, 18.474], [0.792, 5.567, 16.604], [9.409, 1.309, 22.238], [0.658, 6.602, 20.28], [9.379, 2.689, 18.459], [9.469, 4.48, 13.379], [3.703, 3.409, 15.834], [5.974, 1.013, 10.853], [5.402, 2.239, 14.379], [3.898, 7.076, 14.956], [6.032, 10.445, 14.806], [5.886, 7.57, 14.9], [0.605, 0.199, 16.67], [0.866, 4.215, 13.918], [7.432, 5.29, 16.792], [7.952, 9.832, 11.633], [5.855, 4.355, 17.294], [4.187, 1.782, 9.066], [7.382, 1.652, 14.941], [0.604, 6.205, 14.723]]}, "run_times": ["melt and quench of 2 cells with the learned potential PET-MAD, 64 runs (159 atoms): 2,486 to 4,878 s each on 4 vCPUs (AMD EPYC, Intel Xeon).", "r²SCAN relaxation, 127 runs (159 atoms): 87 to 1,360 s each on 16 vCPUs (AMD EPYC, Intel Xeon).", "HSE06 single point, 4 runs (159 atoms): 569 to 758 s each on 16 vCPUs (Intel Xeon)."]}